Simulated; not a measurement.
{"formula": "Hf3SiO8", "space_group": "I-42m", "property": "point defect", "of": {"defect": "Al on Si's site"}, "method": {"name": "HSE06 supercell at one k-point, with the atoms held where r²SCAN left them after a search in PBEsol, and corrected for its size", "program": "VASP 6.6.1, with our DFT code for the band gap and the permittivities, and pydefect 0.10.1 for the correction", "known_error": "Only two deep acceptors' levels were checked, which were 0.06 and 0.13 eV deeper than measured; it binds localised holes less deeply than our study in r²SCAN, by up to 2 eV in the widest gaps."}, "notes": ["Charges from +3 to −1 were calculated, in a supercell of 96 atoms whose images lie 9.9 Å apart. There, at one mean-value k-point, away from Γ, VASP relaxed twelve defect structures with PBEsol, and then, with r²SCAN, the best at each charge that the defect held. A relaxation stops, often at its first step in the second functional, once it is predicted to gain under 4 meV more in the first or 8 meV in the second, and that gain is counted. One that runs out of steps may have up to 50 meV left. The size correction (after Kumagai and Oba) uses a static permittivity of 15 to 22 by axis.", "VASP then ran HSE06 on three of the defect's structures and on the perfect cell, with the atoms held. Those are the states that were stable in r²SCAN or might become so, and the hybrid hasn't tested any other charge. The valence-band top is the perfect cell's highest level, moved by r²SCAN's step from its k-point to the true top, and the gap of 6.3 eV is HSE06's by our DFT code. These values leave out spin–orbit coupling, which hardly changes the ground state's gap.", "This Al has no valence electron left to give once the defect's charge is −1, so at +1 the further holes are on the host's atoms, some of which may have formed a new bond. Only the nearest neighbours are listed, so longer bonds may be left out.", "The remaining notes are on the crystal's structure and ground state.", "The gap in r²SCAN is typically 20 to 30% too narrow, by our tests."], "caution": "Some of these results are doubtful; see the notes after them.", "structure": {"cell": {"a": 4.934, "c": 10.405}, "sites": [["Hf", "2a", 0, 0, 0], ["Hf", "4d", 0, 0.5, 0.25], ["Si", "2b", 0, 0, 0.5], ["O", "8i", 0.19, 0.19, 0.1614], ["O", "8i", 0.2026, 0.2026, 0.4162]], "relaxed_in": "r²SCAN", "starting_structure": "an ordered model of a disordered alloy, made by putting other elements into a structure from the Materials Project or the Crystallography Open Database and relaxing it with the learned potential PET-OMat"}, "values": {"host_band_gap_eV": 6.32, "stable_charges": null, "transition_levels": [{"charges": "+1/-1", "above_valence_band_eV": null, "below_conduction_band_eV": null}]}, "ground_state": {"method": "r²SCAN", "program": "our DFT code", "energy_above_hull_meV_per_atom": 58, "magnetic_order": "none"}, "notes_on_the_results": {"notes": ["The study in r²SCAN has these doubts. A hole traps itself beside it by 0.75 eV, and in the perfect crystal by 0.67 eV, so the defect hardly binds it, and the energy and levels at a charge of 0 aren't counted. The hybrid ran only on its structures, so a level beside a charge of 0 isn't settled here either.", "As the Fermi level rises through the gap, the defect's charge seems to go from +1 to −1. (+1/−1) isn't settled, and came out 0.80 eV above the valence-band top and 5.51 eV below the conduction-band bottom. It takes more than one electron at once (negative U), and there the charge 0 lies 0.35 eV higher.", "Counting from the valence-band top, the study from r²SCAN's energies, in the same gap, has (+1/0) unsettled at 0.69 eV; (0/−1) at 0.75 eV. That study's energy at a charge of 0 isn't plain r²SCAN's, whose self-interaction tends to spread a carrier. The trapped hole's energy is taken from its orbital, as calculated in the same structure without that carrier. Not all of that study's levels are settled.", "At a charge of −1, it has 4 O at 1.79 Å, where Si had 4 O at 1.66 Å. At a charge of +1, it has 5 O at 1.73 to 2.03 Å, where Si had 4 O at 1.66 Å, and lies 0.4 Å off the site.", "At a charge of +1, HSE06 leaves a force of 0.7 eV/Å, net of any in the perfect cell, on an atom, so that state might gain up to some tenths of an eV by relaxing. With self-interaction taken out, the study in r²SCAN traps a hole 0.75 eV from the valence-band top, at a charge of 0. Methods can differ by half an eV or more on such a carrier, even on one structure.", "HSE06 often makes so wide a gap too narrow, by a few tenths of an eV or, in the widest, by over 2 eV, so levels may lie further from one edge or both than is given, and one just inside the true gap may be missed."]}, "run_times": {"this_property": ["Our DFT code, HSE06 single point with band energies (12 atoms, 75 k-points, bands at 5 k-points): 48 s on 16 vCPUs (AMD EPYC).", "Our DFT code, r²SCAN single point with band energies (12 atoms, 147 k-points, bands at 4 k-points): 10 s on 4 vCPUs (AMD EPYC).", "Our DFT code, r²SCAN DFPT Γ-point phonons, permittivity and Born charges with their ground state (12 atoms, 75 k-points, further k-points of its own for the field's response): 17 s on 16 vCPUs (AMD EPYC).", "pydefect, finite-size charge corrections, 19 runs: 2 to 4 s each on 4 vCPUs, summing to 44 s.", "Its runs, timed or not, include those on the perfect crystal, and the semilocal search for the defect's structures."]}}